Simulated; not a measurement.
{"formula": "SrPbMo2O8", "space_group": "I-4m2", "property": "Bader charges", "method": {"name": "r²SCAN, with Bader's analysis of the density", "program": "our DFT code", "known_error": "In our tests on over 100 crystals, our DFT code's and VASP's mean charges of an element differed by 0.01 e in the median, and by about 0.3 e at most, in perchlorates, where our DFT code's match a calculation with all the electrons."}, "notes": ["A Bader charge is not an oxidation state: in a salt it's usually smaller, and in an alloy it also counts how the atoms share the space.", "Our own script averages the atoms' charges, and gives any maximum of the density on a bond between two like atoms of a non-metal or metalloid to those atoms.", "The values leave out spin–orbit coupling.", "The remaining notes are on the crystal's structure and ground state.", "In a wide-gap oxide of Ti, V, Nb, Ta, Mo or W, the gap in r²SCAN is typically 0 to 15% below the measured edge of absorption, by our tests."], "values": {"mean_charges_e": {"Sr": 1.7, "Pb": 1.57, "Mo": 2.69, "O": -1.08}, "mean_basin_volumes_Å3": {"Sr": 16.8, "Pb": 20.6, "Mo": 11.2, "O": 18.0}}, "structure": {"cell": {"a": 7.701, "c": 6.863}, "sites": [["Sr", "2a", 0, 0, 0], ["Pb", "2c", 0, 0.5, 0.25], ["Mo", "2b", 0, 0, 0.5], ["Mo", "2d", 0, 0.5, 0.75], ["O", "8i", 0.18, 0, 0.6599], ["O", "8i", 0.3184, 0, 0.0921]], "relaxed_in": "r²SCAN", "starting_structure": "a calculated one from the Alexandria database"}, "ground_state": {"method": "r²SCAN", "program": "our DFT code", "energy_above_hull_meV_per_atom": 41, "magnetic_order": "none"}, "run_times": {"this_property": ["Our DFT code, r²SCAN single point with Bader charges (12 atoms, 192 k-points): 19 s on 4 vCPUs (Intel Xeon)."]}}